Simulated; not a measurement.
{"reaction": "SnMe3(OtBu) → SnMe3 + OtBu", "what": "Loss of OtBu from (tert-butoxo)trimethyltin as a radical, in the gas", "ligands": {"Me": "methyl", "OtBu": "tert-butoxo"}, "about": "Each species is calculated as one uncharged molecule in vacuum, in its lowest form found, whatever its form in a real solid, liquid or vapour. Molecules are chosen to fill series, and some have never been made.", "series": ["Loss of OtBu from MMe3(OtBu) as a radical, in the gas", "Loss of X from SnMe3X as a radical, in the gas", "Loss of OtBu from Sn(OtBu)Z3 as a radical, in the gas"], "method": {"program": "The DFT code, in Gaussian basis sets, with all electrons and scalar relativity (X2C).", "structures": "Shapes, conformers and spins were searched with the learned potential OrbMol-v2. The lowest few of each spin were then relaxed in PBE0-D3(BJ), which also gave the harmonic vibrations. That used x2c-TZVPPall on C and H, and the energies' basis on other atoms.", "energies": "Single points on those structures, each with a search for lower electronic states, in x2c-TZVPPall (quadruple zeta from K on) with added diffuse functions, and with no counterpoise correction. Open shells are unrestricted, and so is a singlet where that lowers it. Each species has the spin that is lowest in ωB97M-V, which is the main method. ωB97M(2) is a double hybrid.", "CCSD(T)": "On restricted Hartree–Fock orbitals, in x2c-TZVPPall, plus MP2's change on going to x2c-QZVPPall with added diffuse functions. Hf to Hg instead have cc-pwCVTZ-PP and cc-pwCVQZ-PP, with core potentials. The valence is correlated, with any shells just under it, and the rest is frozen. It isn't extrapolated to a complete basis.", "thermal_terms": "An ideal gas at 1 bar, of rigid rotors with PBE0-D3(BJ)'s unscaled harmonic vibrations. The entropy of modes under about 100 cm⁻¹ is damped by Grimme's formula. Only one conformer counts, so entropies and free energies of floppy molecules are rough. All the methods share these terms, and the spin–orbit shift.", "charges_and_bond_orders": "Intrinsic charges and spin populations come from the DFT code's own form of intrinsic atomic orbitals, and bond orders are Wiberg–Mayer indices in similar orbitals.", "spin_orbit_coupling": "Its shift is that of self-consistent two-component PBE0, in a triple-zeta basis with spin–orbit core potentials on heavy atoms. A light degenerate radical has its first-order lowering instead, and a free F, Cl or Br atom has its hydride's shift plus that lowering (an atom's from the DFT code's built-in PBE atom)."}, "check_against_measurements": "This reaction counts as unchecked, as the check had too few cases like it. On 36 measured main-group bond enthalpies (nearly all to H, halogens or alkyls, and none of them to Ga or In), ωB97M-V is off by a mean of 10 kJ/mol (3.1%), and passes the marks that were set beforehand.", "check_of_the_search": "Of 139 random reactions that were searched again, with 2.5 times the effort and other random starts, 0 of 263 species and 2 of 32 saddles came out over 4 kJ/mol lower. The largest fall in a barrier was 41 kJ/mol (13%). The reaction enthalpies moved by a mean of 0.1 kJ/mol (0.04%). That leaves out 1 whose repeat hadn't ended.", "products_less_reactants": {"enthalpy_at_298_K_kJ_per_mol": {"ωB97M-V": 348.3, "PBE0-D3(BJ)": 330.3, "r²SCAN-D4": 324.8, "ωB97M(2)": 356.8, "CCSD(T)": 359.5}, "agreement": "The 5 values agree on its sign. They span 35 kJ/mol, or 10% of ωB97M-V's.", "its_parts_kJ_per_mol": {"ωB97M-V electronic energy": 359.2, "spin–orbit shift": -1.2, "PBE0-D3(BJ) zero-point energy": -11.2, "heating to 298 K": 1.4}, "PBE0-D3(BJ)_entropy_at_298_K_J_per_mol_K": 180, "ωB97M-V_Gibbs_energy_at_1_bar_kJ_per_mol": {"298 K": 295, "500 K": 256, "700 K": 219}, "D3(BJ)_dispersion's_part_of_PBE0's_value_kJ_per_mol": 17.1}, "the_broken_bond_in_PBE0-D3(BJ)": {"ligand": "OtBu", "distances_Å": {"Sn–O": 1.983}, "bond_order": 0.7, "relaxed_force_constant_N_per_m": 289, "ligand's_intrinsic_charge_e": -0.5, "ligand's_Bader_charge_e": -0.67, "electronic_energy_to_part_the_unrelaxed_fragments_kJ_per_mol": 351, "their_relaxation_afterwards_kJ_per_mol": {"the rest": -6, "the ligand": -5}}, "ceilings_on_the_rate": {"method": "A rough ceiling, as no path was searched: the equilibrium constant, times the rate at which the two products would rejoin if every collision of hard spheres 5 Å across did so, and at most kT/h. A barrier to rejoining, a change of spin or the need to line up makes the real rate lower, perhaps by powers of ten. It's the forward rate alone, in the high-pressure limit, so a small molecule at a reactor's pressure can be far slower, and a surface far faster. The rates aren't checked against measurements, and an error of 10 kJ/mol changes one 8-fold at 300 °C. The methods share their entropies, whose error can be tenfold too, and isn't in the spread.", "200 °C": {"log10_of_the_rate_per_s": {"ωB97M-V": -19.1, "PBE0-D3(BJ)": -17.2, "r²SCAN-D4": -16.6, "ωB97M(2)": -20.1, "CCSD(T)": -20.4}, "spread_across_methods_in_powers_of_ten": 3.8, "in_ωB97M-V": {"set_by": "the products' parting", "ΔH_kJ_per_mol": 347, "log10_of_the_prefactor_of_exp(−ΔH/RT)_per_s": 19.1}}, "300 °C": {"log10_of_the_rate_per_s": {"ωB97M-V": -12.4, "PBE0-D3(BJ)": -10.8, "r²SCAN-D4": -10.3, "ωB97M(2)": -13.2, "CCSD(T)": -13.4}, "spread_across_methods_in_powers_of_ten": 3.2, "in_ωB97M-V": {"set_by": "the products' parting", "ΔH_kJ_per_mol": 346, "log10_of_the_prefactor_of_exp(−ΔH/RT)_per_s": 19.1}}, "400 °C": {"log10_of_the_rate_per_s": {"ωB97M-V": -7.7, "PBE0-D3(BJ)": -6.3, "r²SCAN-D4": -5.9, "ωB97M(2)": -8.4, "CCSD(T)": -8.6}, "spread_across_methods_in_powers_of_ten": 2.7, "in_ωB97M-V": {"set_by": "the products' parting", "ΔH_kJ_per_mol": 345, "log10_of_the_prefactor_of_exp(−ΔH/RT)_per_s": 19.0}}}, "species": [{"species": "SnMe3(OtBu)", "name": "(tert-butoxo)trimethyltin", "formula": "C7H18OSn", "spin": "singlet", "starts_relaxed": {"by the learned potential": 32, "by DFT, until clearly higher": 3}, "in_PBE0-D3(BJ)": {"bonds_to_the_centre": [{"ligand": "Me", "count": 2, "distances_Å": {"Sn–C": 2.143}, "bond_order": 0.85, "relaxed_force_constant_N_per_m": 213, "ligand's_intrinsic_charge_e": -0.29}, {"ligand": "Me", "count": 1, "distances_Å": {"Sn–C": 2.132}, "bond_order": 0.88, "relaxed_force_constant_N_per_m": 222, "ligand's_intrinsic_charge_e": -0.28}, {"ligand": "OtBu", "count": 1, "distances_Å": {"Sn–O": 1.983}, "bond_order": 0.7, "relaxed_force_constant_N_per_m": 289, "ligand's_intrinsic_charge_e": -0.5}], "angles_degrees": {"C–Sn–C": [112, 113], "C–Sn–O": [100, 108, 111]}, "centre's_charge_e": {"intrinsic": 1.36, "Bader": 1.81}, "dipole_moment_D": 1.64, "highest_filled_level_eV": -6.96, "orbital_gap_eV": 6.54, "zero_point_energy_kJ_per_mol": 612.5, "entropy_at_298_K_J_per_mol_K": 516, "strongest_harmonic_infrared_bands_[cm⁻¹,km/mol]": [[780, 191], [1002, 134], [1234, 143], [1384, 43], [3132, 108]], "atoms_Å": "Sn 0.000 0.000 0.000; C -2.073 -0.236 0.486; H -2.362 -1.285 0.412; H -2.272 0.115 1.498; H -2.673 0.345 -0.214; C 1.280 -0.627 1.603; H 1.013 -0.121 2.530; H 2.318 -0.401 1.361; H 1.180 -1.703 1.752; C 0.514 -0.898 -1.865; H -0.073 -0.438 -2.660; H 1.571 -0.739 -2.071; H 0.311 -1.968 -1.846; C 0.167 4.252 -0.359; C 0.409 2.993 0.464; C -0.632 2.897 1.573; C 1.811 3.030 1.065; O 0.303 1.911 -0.436; H -0.833 4.225 -0.797; H 0.256 5.151 0.255; H 0.893 4.308 -1.171; H -1.636 2.835 1.147; H -0.591 3.768 2.231; H -0.463 2.011 2.194; H 1.999 2.136 1.664; H 1.945 3.901 1.709; H 2.554 3.070 0.267"}}, {"species": "SnMe3", "name": "trimethyltin", "formula": "C3H9Sn", "spin": "doublet", "⟨S²⟩_in_ωB97M-V": 0.752, "starts_relaxed": {"by the learned potential": 16, "by DFT, until clearly higher": 1}, "in_PBE0-D3(BJ)": {"bonds_to_the_centre": [{"ligand": "Me", "count": 3, "distances_Å": {"Sn–C": 2.164}, "bond_order": 0.91, "relaxed_force_constant_N_per_m": 194, "ligand's_intrinsic_charge_e": -0.28}], "angles_degrees": {"C–Sn–C": [108]}, "centre's_charge_e": {"intrinsic": 0.84, "Bader": 1.14}, "centre's_intrinsic_spin_population": 0.81, "dipole_moment_D": 0.38, "highest_filled_level_eV": -5.3, "orbital_gap_eV": 2.93, "zero_point_energy_kJ_per_mol": 280.2, "entropy_at_298_K_J_per_mol_K": 373, "strongest_harmonic_infrared_bands_[cm⁻¹,km/mol]": [[513, 70], [776, 134], [3052, 39], [3145, 23], [3166, 16]], "atoms_Å": "Sn 0.000 0.000 0.000; C 1.465 -0.328 1.559; H 2.473 -0.183 1.174; H 1.284 0.391 2.361; H 1.377 -1.337 1.961; C -1.965 -0.223 0.880; H -2.063 0.494 1.698; H -2.096 -1.230 1.273; H -2.740 -0.026 0.140; C 0.196 2.050 -0.667; H -0.552 2.279 -1.426; H 0.046 2.709 0.191; H 1.188 2.225 -1.080"}}, {"species": "OtBu", "name": "tert-butoxyl radical", "formula": "C4H9O", "smiles": "CC(C)(C)[O]", "spin": "doublet", "⟨S²⟩_in_ωB97M-V": 0.754}], "run_times": ["search over shapes, conformers and spins, with the learned potential OrbMol-v2, 3 runs (13 to 27 atoms): 17 to 241 s each on 4 vCPUs (AMD EPYC, Intel Xeon).", "PBE0-D3(BJ) relaxations and vibrations, in the DFT code (27 atoms): 266 s on 16 vCPUs (AMD EPYC).", "single points in four functionals, with PBE0's charges and bond orders, in the DFT code (27 atoms): 115 s on 16 vCPUs (AMD EPYC).", "PBE0-D3(BJ) relaxations and vibrations, in the DFT code, 2 runs (13 to 14 atoms): 50 to 248 s each on 4 vCPUs (AMD EPYC).", "single points in four functionals, with PBE0's charges and bond orders, in the DFT code, 2 runs (13 to 14 atoms): 85 to 102 s each on 4 vCPUs (AMD EPYC).", "PBE0 single points without and with spin–orbit coupling, in the DFT code (27 atoms): 22 s on 8 vCPUs (AMD EPYC).", "CCSD(T) in a triple-zeta basis, and MP2 in a quadruple-zeta one, in the DFT code (27 atoms): 30 s on one H200.", "PBE0 single points without and with spin–orbit coupling, in the DFT code, 2 runs (13 to 14 atoms): 35 to 50 s each on 4 vCPUs (AMD EPYC).", "CCSD(T) in a triple-zeta basis, and MP2 in a quadruple-zeta one, in the DFT code, 2 runs (13 to 14 atoms): 158 to 183 s each on 16 vCPUs (AMD EPYC).", "PBE0-D3(BJ) single points of the two unrelaxed fragments, in the DFT code (14 atoms): 10 s on 8 vCPUs (AMD EPYC)."]}